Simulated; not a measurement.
{"film": "amorphous In–Ga–Zn oxide (In:Ga:Zn = 5:1:6)", "defect": "one added H", "method": "Plane-wave PAW DFT in VASP 6.6.1, with the potentials In_d, Ga_d_GW, Zn, O and H, at 450 eV, in a periodic amorphous cell of about 72 metal atoms, made self-consistent at the one k-point (¼, ¼, ¼). Each run begins with a rough one in PBEsol, which in a charged cell gives a BRMIX warning, as it starts from neutral atoms. Every run is a single point at a structure that r²SCAN relaxed in our DFT code, in a cell that a learned potential had quenched. A defect's structure is a minimum from a search about one site. It needn't be the lowest there, nor its charge the stable one. The cell has one defect for about 100 O, and a uniform background cancels any charge. Its O are matched to the perfect film's by the least movement, which also names any vacant site, and a distance from the defect is from the nearest of that site and its H. r²SCAN and LAK are meta-GGAs, and HSE06 is a screened hybrid. A quadrupole coupling, as NMR sees it, is C_Q = eQV_zz/h, where V_zz is the largest principal value in size of the electric field gradient at the nucleus, with the atoms at rest and no spin. η is that tensor's asymmetry, from 0 to 1, and near 1 the sign of C_Q means little. Q is 2.85783 for ²H, −25.58 for ¹⁷O, 772 for ¹¹⁵In, 107 for ⁷¹Ga and 122 for ⁶⁷Zn, in mb (Pyykkö, Mol. Phys. 116, 1328, 2018), the last good to 8%. The cores are frozen, so their polarisation is left out. The atoms described are any H, any hydroxyl's O, the nearest metal to any H on metal and, where electrons are trapped, the nearby metal or pair of metals whose spheres gain most s electrons in r²SCAN. Beside an H, those must also match the metals that hold the electrons in our DFT code. If that leaves no O or no metal, the most changed one is added, which is that within 4 Å whose 1s level the defect moves most, up or down. In, Ga and Zn count as bonded to O within 2.65, 2.35 and 2.5 Å, and to H within 2.45, 2.2 and 2.25, and H to O within 1.3.", "film's_making": "The film is modelled by 7 cubic, periodic and stoichiometric cells of 162 atoms, with no surface and no hydrogen of their own. A learned potential cooled each from a melt, at 10 K/ps from 1,900 to 700 K, at no pressure. 1 more of this film's cells was dropped for beginning to crystallise. r²SCAN relaxed the cells to zero pressure, though a cube keeps a shear stress of about 1 GPa, and aged them: it put a vacancy (neutral, and +2) or a proton at each O, or a hydride beside each metal atom, relaxed, undid that and relaxed again, and kept any form that was over 0.04 eV lower with no O–O or metal–metal bond. A wider search can still find lower ones. A sputtered or ALD film isn't made so, and its structure may differ.", "known_errors": "Against PySCF's r²SCAN with all electrons in 11 small molecules, the gradients at In, Ga and Zn were on average 10 to 12% too small with the usual potentials, and 2 to 4% with semicore ones, which free the next s and p shells. With either they were about 4% too small at O, and 3% too large at H. In four cells of amorphous InGaZnO₄, semicore potentials raised In's by 10%, Ga's by 9% and Zn's by 4%. No value here is corrected for that. In five defects' cells with the usual potentials, a cutoff of 600 eV or four k-points moved an element's in r²SCAN by under 1% on average. No larger cell was tried, and no second code has repeated a film.", "lab_check": "Against seven measured couplings of Zn, Ga and O in crystalline oxides and hydroxides, r²SCAN's median miss was 20%, which misses our bar of 15%, LAK's 20% and HSE06's 18%. r²SCAN's were 20 to 26% too small at three Ga, 43% at the one Zn, and up to 17% too large at three O. With semicore potentials, which we tried afterwards, its median miss was 18%. We found none at In or H, or in a film.", "series": "Quadrupole couplings: added H atoms in amorphous In–Ga–Zn oxide (In:Ga:Zn = 5:1:6)", "cell": {"name": "cell 1, site 137", "atoms_with_no_defect": "In30 Ga6 Zn36 O90", "side_Å": 12.66, "film's_density_g/cm³": 6.14}, "charge": "+1", "hydrogen_is": "a hydroxyl", "atoms_within_4_Å_of_the_defect_or_described_below,_by_their_numbers_in_this_cell,_xyz_in_Å": "H 162: 0.00 0.00 0.00; O 97: -0.79 0.37 0.47; O 127: 1.43 -0.78 -0.50; Zn 64: 0.11 0.43 2.18; Zn 70: 1.01 0.80 -1.86; O 137: -0.42 -0.37 -2.34; Zn 67: -2.08 -0.18 -1.26; O 131: 0.54 2.48 -0.97; In 27: 1.13 -2.37 0.93; In 19: -1.50 2.48 0.05; Zn 71: 0.84 -1.92 -2.14; O 99: 0.59 -1.35 2.68; Zn 48: 1.88 2.55 0.52; O 105: 1.70 1.64 2.20; Zn 53: 3.29 -0.26 -0.10; O 81: -0.95 -3.24 0.67; O 112: -3.13 1.40 -0.67; O 89: -3.17 -1.80 -1.05; O 80: -0.30 3.52 1.48; O 93: 3.34 -1.02 1.67; O 139: -2.65 2.03 2.08", "nuclei": [{"nucleus": "²H of atom 162", "is": "a hydroxyl's H", "neighbours_(and_how_many_O_each_metal_has)": "nearest O at 0.991 and 1.71 Å; its O has Zn at 1.94 Å (4 O), Zn at 2.22 Å (5 O), In at 2.26 Å (6 O)", "C_Q_MHz": {"r²SCAN": 0.212, "LAK": 0.209, "HSE06": 0.213}, "η": {"r²SCAN": 0.07, "LAK": 0.07, "HSE06": 0.06}}, {"nucleus": "¹⁷O of atom 97", "is": "a hydroxyl's O", "neighbours_(and_how_many_O_each_metal_has)": "Zn at 1.94 Å (4 O), Zn at 2.22 Å (5 O), In at 2.26 Å (6 O); H at 0.991 Å", "from_the_defect_Å": 0.99, "in_the_perfect_film": "Zn at 1.88 Å (4 O), Zn at 2.00 Å (5 O), In at 2.13 Å (7 O), Zn at 2.32 Å (5 O)", "moved_from_there_Å": 0.3, "in_the_perfect_film_in_r²SCAN": {"C_Q_MHz": 3.57, "η": 0.89}, "C_Q_MHz": {"r²SCAN": 4.42, "LAK": -4.59, "HSE06": 4.49}, "η": {"r²SCAN": 0.94, "LAK": 0.9, "HSE06": 0.94}}, {"nucleus": "⁶⁷Zn of atom 70", "is": "the most changed metal within 4 Å", "neighbours": "O at 1.89, 1.91, 1.96 and 2.13 Å; nearest metal Zn at 2.74 Å", "from_the_defect_Å": 2.26, "in_the_perfect_film": "O at 1.94, 1.94, 1.98, 2.12 and 2.33 Å; nearest metal Zn at 2.75 Å", "moved_from_there_Å": 0.48, "in_the_perfect_film_in_r²SCAN": {"C_Q_MHz": -20.4, "η": 0.35}, "C_Q_MHz": {"r²SCAN": 28.2, "LAK": 28.5, "HSE06": 28.5}, "η": {"r²SCAN": 0.71, "LAK": 0.71, "HSE06": 0.75}}], "other_atoms_within_4_Å": {"columns": "the atom (and its neighbours), its distance from the defect in Å, C_Q in MHz in the perfect film in r²SCAN, the same here in r²SCAN, LAK and HSE06, and η here in r²SCAN", "rows": ["O 127 (InZn3) 1.70 4.15 -3.08 -2.95 -3.23 0.87", "Zn 64 (4 O) 2.23 22.4 16.7 16.9 17.0 0.22", "O 137 (InZn3) 2.41 1.55 1.72 1.71 1.70 0.94", "Zn 67 (5 O) 2.44 18.4 13.4 14.0 14.0 0.77", "O 131 (InGaZn2) 2.72 -3.66 -2.36 -2.27 -2.44 0.79", "In 27 (5 O) 2.78 322 319 316 334 0.49", "In 19 (6 O, was 7 O) 2.90 241 -286 -285 -302 0.70", "Zn 71 (4 O) 3.00 11.4 13.0 13.4 13.3 0.44", "O 99 (InZn3) 3.06 2.38 2.19 2.08 2.30 0.93", "Zn 48 (4 O) 3.21 -22.9 -22.5 -22.8 -23.1 0.90", "O 105 (InZn3) 3.23 1.40 1.14 1.06 1.20 0.43", "Zn 53 (4 O) 3.30 16.9 12.7 12.9 12.7 0.47", "O 81 (In3Ga) 3.44 3.40 3.54 3.26 3.76 0.74", "O 112 (In2Zn2) 3.49 -2.81 -2.57 -2.49 -2.70 0.30", "O 89 (In3Zn) 3.79 2.82 3.19 3.07 3.28 0.77", "O 80 (In3Zn) 3.83 2.03 1.84 1.82 1.84 0.62", "O 93 (InZn2) 3.87 -2.35 -2.27 -2.10 -2.44 0.58", "O 139 (In4) 3.94 4.19 3.72 3.43 3.97 0.18"]}, "run_times": ["r²SCAN ground state, with core levels and field gradients, in VASP, 2 runs (162 to 163 atoms): 479 to 756 s each on 16 vCPUs (AMD EPYC).", "LAK ground state, with core levels and field gradients, in VASP (163 atoms): 650 s on 16 vCPUs (AMD EPYC).", "HSE06 ground state, with core levels and field gradients, in VASP (163 atoms): 2,806 s on 16 vCPUs (AMD EPYC)."]}